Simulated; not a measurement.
{"formula": "ScTa4Ru5", "space_group": "P4/mmm", "property": "magnetic moments under pressure", "method": {"name": "r²SCAN, from cells of slightly less and more volume with the shape and atoms relaxed, at 0 K", "program": "dft", "known_error": "In our tests of r²SCAN on three strongly magnetic metals, the net moment's fall with pressure was within 12% of the measured one in two of them, but three times too small in YFe₂, and in 29 crystals whose d ln m/d ln V was 1 or more, another meta-GGA found no magnetic order in half, and typically differed by a factor of two in the rest."}, "notes": ["The values leave out spin–orbit coupling.", "The remaining notes are on the crystal's structure and ground state.", "The magnetic orders were compared without spin–orbit coupling, which is strong on Ru, and can change which is lowest."], "caution": "Some of these results are doubtful; see the notes after them.", "values": {"log_moment_slope_with_log_volume": null, "hydrostatic_bulk_modulus_GPa": null}, "structure": {"cell": {"a": 3.171, "c": 15.774}, "sites": [["Sc", "1a", 0, 0, 0], ["Ta", "2g", 0, 0, 0.2009], ["Ta", "2g", 0, 0, 0.4006], ["Ru", "1d", 0.5, 0.5, 0.5], ["Ru", "2h", 0.5, 0.5, 0.1065], ["Ru", "2h", 0.5, 0.5, 0.3025]], "relaxed_in": "r²SCAN", "starting_structure": "a calculated one from the Alexandria database"}, "ground_state": {"method": "r²SCAN", "program": "dft", "energy_above_hull_meV_per_atom": 58, "magnetic_order": "ferromagnetic", "kind_of_order_is_decided_in_this_method": false}, "notes_on_the_results": {"notes": ["Under pressure the cell's shape doesn't follow smoothly, so the numbers that follow may be far off, and don't count as results. With 2% less and more volume (steps of 0.02 in ln V), and the shape and atoms relaxed, in the same magnetic order, the pressure changes by +4.83 and −4.41 GPa, which is a bulk modulus of 231 GPa. Each 1% of volume changes a by 0.35% and c by 0.29%. The integral of the spin density's size, which is 0.17 μB per atom, changes by −6.75% when squeezed and by +6.98% when stretched, so d ln m/d ln V is 3.43. The net moment changes by −0.072 and +0.062 μB per formula unit.", "The remaining notes are on the crystal's structure and ground state.", "The magnetic order is undecided, since the lowest states are too close to rank with confidence. DFT often gives a metal weak moments that the real one lacks, so this one's may not be real."]}, "run_times": {"this_property": ["r²SCAN relaxation in a fixed cell, 7 runs (10 atoms, 576 k-points, spin-polarised): from 17 s (1 step) to 42 s (4 steps) on 16 vCPUs (AMD EPYC), summing to 3.4 min."]}}